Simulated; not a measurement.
{"formula": "AgSbSeS", "space_group": "P4/mmm", "property": "orbital make-up of the electronic states", "method": {"name": "r²SCAN, with Löwdin's projections of the states", "program": "our DFT code", "known_error": "In our tests on 61 crystals, our DFT code and VASP agreed within 0.05 eV on a centre and 1 point on a share nine times in ten, but another choice of orbitals often changes a share by 10 to 60% of itself, and typically moves a centre by 0.1 eV, or by 0.3 for an early metal's d and 0.7 for a metal's p."}, "notes": ["Our DFT code projects the states on free atoms' orbitals, made orthogonal by Löwdin's method, and our own script averages over energy, so counts and shares are approximate.", "A shell's centre is the mean energy of the middle 80% of its filled states, over all its element's atoms, and its marks are the means around their 10% and 90% points. Its count includes its share of the bonds, so a formally empty shell has one too.", "Energies are from the Fermi level, and states are counted down to −12 eV, or −17 for Sb 5s, Sb 5p, Se 4p and S 3p. A shell may have gaps between its marks, so its centre is a mean and needn't be a level. Weight in a distant band can pull a mark far out, and the centre too.", "Densities of states are of both spins, and are converged to about 5%, except beside narrow peaks and in dips. Those at the Fermi level are averaged over about 0.1 eV, so beside a steep edge they take in its tail.", "The rest of the states lies in shells that aren't named, such as most elements' outer s, or in no orbital, as between the atoms. Most metals' empty p shells aren't projected on, so their neighbours' counts and shares take in part of that weight.", "These states are calculated without spin–orbit coupling, which would split Sb 5p and Se 4p.", "The remaining notes are on the crystal's structure and ground state.", "r²SCAN puts Cu's and Ag's filled d levels too high, so such a compound's gap is typically 0.6 to 1.1 eV too narrow, and can close."], "values": {"filled_shells": {"Ag 4d": {"electrons_per_atom": 9.8, "centre_eV": -3.71, "lower_mark_eV": -4.9, "upper_mark_eV": -2.2}, "Sb 5s": {"electrons_per_atom": 1.9, "centre_eV": -9.07, "lower_mark_eV": -13.3, "upper_mark_eV": -2.6}, "Sb 5p": {"electrons_per_atom": 2.5, "centre_eV": null, "lower_mark_eV": null, "upper_mark_eV": -0.8}, "Se 4p": {"electrons_per_atom": 4.7, "centre_eV": -3.14, "lower_mark_eV": -5.7, "upper_mark_eV": -0.7}, "S 3p": {"electrons_per_atom": 4.6, "centre_eV": -3.89, "lower_mark_eV": -7.1, "upper_mark_eV": -1.4}}, "states_at_the_fermi_level_per_eV_per_atom": 0.23, "mean_states_per_eV_per_atom_in_ranges_from_the_fermi_level": {"−1.5 to 0 eV": 0.47, "−0.3 to 0 eV": 0.36, "0 to 0.3 eV": 0.18, "0 to 1.5 eV": 0.3}, "shares_at_the_fermi_level_percent": {"Sb 5p": 32, "Se 4p": 31, "Ag 4d": 15, "S 3p": 12, "Sb 5s": 2, "the rest": 8}, "states_at_the_fermi_level_per_eV_per_atom_of_its_element": {"Ag 4d": 0.13, "Sb 5s": 0.015, "Sb 5p": 0.29, "Se 4p": 0.28, "S 3p": 0.11}}, "structure": {"cell": {"a": 3.943, "c": 5.699}, "sites": [["Ag", "1a", 0, 0, 0], ["Sb", "1d", 0.5, 0.5, 0.5], ["Se", "1c", 0.5, 0.5, 0], ["S", "1b", 0, 0, 0.5]], "relaxed_in": "r²SCAN", "starting_structure": "a calculated one from the Alexandria database"}, "ground_state": {"method": "r²SCAN", "program": "our DFT code", "energy_above_hull_meV_per_atom": 116, "magnetic_order": "none"}, "notes_on_the_results": {"notes": ["Part of Sb 5p lies far down, among the s bands, which pull its lower mark down to −12.1 eV, and can pull its centre too, which comes out at −4.73 eV, so neither is given as a value.", "Within 1.5 eV of the Fermi level the density of states, per eV and atom and averaged over about 0.1 eV, is highest (0.61) at the lower end of that range. Within 1.5 eV of the Fermi level it is lowest (0.15) at +0.05 eV."]}, "run_times": {"this_property": ["Our DFT code, r²SCAN single point with density of states (4 atoms, 486 k-points, 3,468-point k-mesh for the density of states): 30 s on 4 vCPUs (Intel Xeon)."]}}